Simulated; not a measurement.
{"formula": "LaMnNiP2", "space_group": "I-4m2", "property": "magnetic ordering temperature, exchange couplings and magnons", "method": {"name": "r²SCAN linear response, with a classical Monte Carlo", "program": "The DFT code and UppASD 6.0.2"}, "notes": ["These values belong to the calculated collinear order, which may well not be the real one, and another order would have others.", "The spins are turned slightly, with all the electrons free to relax, and the energy is mapped on E = −Σ J e·e over pairs of unit vectors, so a positive J favours parallel spins.", "The model leaves out anisotropy, which can hold a collinear order against a small gain.", "The Curie–Weiss temperature is much rougher than an ordering temperature, and can have the wrong sign where couplings compete.", "A coupling's neighbours are the number of such pairs that an atom of its first site has, on average.", "The remaining notes are on the crystal's structure and ground state.", "r²SCAN can give a metal moments that are too large, or that the real one lacks, and can choose the wrong order."], "caution": "Some of these results are doubtful; see the notes after them.", "values": {"curie_temperature_K": null, "mean_field_temperature_K": null, "curie_weiss_temperature_K": 91, "model_keeps_the_order": false, "magnon_bandwidth_meV": null, "mean_spins_with_what_they_induce_μB": {"Mn": 3.97}, "chief_couplings": [{"pair": "Mn–Mn", "distance_Å": 3.88, "neighbours": 4, "J_meV": -4.09}, {"pair": "Mn–Mn", "distance_Å": 5.49, "neighbours": 4, "J_meV": -6.06}, {"pair": "Mn–Mn", "distance_Å": 6.33, "neighbours": 8, "J_meV": 3.33}, {"pair": "Mn–Mn", "distance_Å": 7.76, "neighbours": 4, "J_meV": 5.42}, {"pair": "Mn–Mn", "distance_Å": 8.38, "neighbours": 16, "J_meV": 0.57}, {"pair": "Mn–Mn", "distance_Å": 10.02, "neighbours": 8, "J_meV": 0.6}, {"pair": "Mn–Mn", "distance_Å": 11.42, "neighbours": 2, "J_meV": -1.29}, {"pair": "Mn–Mn", "distance_Å": 11.42, "neighbours": 16, "J_meV": -0.02}]}, "structure": {"cell": {"a": 3.882, "c": 11.417}, "sites": [["La", "2a", 0, 0, 0], ["Mn", "2c", 0, 0.5, 0.25], ["Ni", "2d", 0, 0.5, 0.75], ["P", "4e", 0, 0, 0.362]], "relaxed_in": "r²SCAN", "starting_structure": "a calculated one from the Alexandria database"}, "ground_state": {"method": "r²SCAN", "program": "dft", "energy_above_hull_meV_per_atom": 72, "magnetic_order": "ferromagnetic"}, "notes_on_the_results": {"notes": ["In this calculation it is a metal. The moments on La (0.27 μB) and Ni (0.15 μB) count as induced, and not as spins. Induced moments are by Hirshfeld's partitioning.", "All of one atom's couplings add up to: Mn +23.6 meV. The model fades them out between 12 and 24 Å, and each sum is of the faded ones, though the chief couplings are given whole.", "Cooled in UppASD, the model ends in another collinear order, 16 meV per spin below this order. That gain is 57.2% of the cooled state's energy. In that state the Mn–Mn pairs at 5.49 Å that are parallel in this order have a mean cosine of −1.00, and the Mn–Mn pairs at 6.33 Å that are parallel in this order have a mean cosine of 0.00.", "In a classical Monte Carlo (UppASD) the cooled state orders at 165 K, against 213 K in mean field. Since that state isn't the collinear order that was calculated, neither of its temperatures is given as a value. Couplings from small turns may not hold so far from the calculated order, so they suggest only that turning some spins would lower it.", "The response is on a k-mesh of 1,125 points, with a smearing of 0.1 eV.", "A metal's distant couplings converge slowly. In our test on 142 metals of up to 16 atoms, by the force theorem, a k-mesh 1.5 times as fine, with the couplings faded out by 36 Å, changed the mean-field temperature by a median 1%. It changed those stiffnesses and magnon speeds that we would give as values by a median 3%, and one in ten by over 14%, and it reversed the order's stability against small turns in 9 of the metals."]}, "run_times": {"this_property": ["r²SCAN single point (5 atoms, 200 k-points, spin-polarised, light settings): 7 s on 4 vCPUs (AMD EPYC).", "r²SCAN single point with exchange couplings (5 atoms, 1,125 k-points, spin-polarised): 14 min on 8 vCPUs (Intel Xeon).", "UppASD, classical Heisenberg Monte Carlo temperature scan with the model's ground state (1 spin and 338 couplings per cell, supercells of some thousands of spins): 7.5 min on 2 vCPUs (AMD EPYC).", "Together these used 2.2 vCPU-hours."]}}